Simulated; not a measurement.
{"formula": "CuBrCl", "space_group": "Cm", "property": "band gap", "method": {"name": "HSE06, without phonons or spin–orbit coupling", "program": "dft", "known_error": "In our tests on 44 magnetic insulators of 3d metals, HSE06 missed the measured gap, mostly an edge of absorption, by 0.7 eV on average, and was usually too wide."}, "notes": ["Whether the gap is direct is judged in the zone of the magnetic cell, which is 4 times as large as the crystal's primitive cell and folds its bands.", "The remaining notes are on the crystal's structure and ground state.", "r²SCAN+rVV10 can choose the wrong magnetic order, or give one to a crystal that really has none."], "caution": "The crystal's structure or ground state is in some doubt; see the notes after the results.", "values": {"band_gap_eV": 2.38, "gap_type": "direct", "least_direct_gap_eV": 2.38, "sizes_of_the_largest_moments_within_atomic_spheres_μB": {"Cu": 0.6, "Br": 0.17, "Cl": 0.13}}, "structure": {"cell": {"a": 6.969, "b": 3.379, "c": 6.886, "beta": 121.36}, "sites": [["Cu", "2a", 0, 0, 0], ["Br", "2a", 0.4939, 0, 0.7474], ["Cl", "2a", 0.509, 0, 0.2278]], "relaxed_in": "r²SCAN+rVV10", "starting_structure": "a calculated one from the Open Quantum Materials Database"}, "ground_state": {"method": "r²SCAN+rVV10", "program": "dft", "energy_above_hull_meV_per_atom": 3, "band_gap_eV": 0.91, "magnetic_order": "antiferromagnetic"}, "notes_on_the_results": {"notes": ["The remaining notes are on the crystal's structure and ground state.", "In its magnetic order, a distortion shifts atoms by up to 0.01 Å, which is averaged out in the structure that is given."]}, "run_times": {"this_property": ["HSE06 single point with band energies (12 atoms, 30 k-points, bands at 8 k-points, spin-polarised): 89 s on 16 vCPUs (AMD EPYC)."]}}